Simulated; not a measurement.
{"formula": "SrCoP", "space_group": "P2_13", "property": "magnetic ground state among collinear orders", "method": {"name": "r²SCAN", "program": "dft", "known_error": "On metals of V to Ni other than oxides and halides in our tests, it told rightly whether a magnet has a net moment or is an antiferromagnet in 82 of 96, made strong magnets' net moments 14% too large on average, and gave moments to 13 of 22 that have no magnetic order. Its competing phases and elements may have used any of our builds. Put on one zero, their energies agreed within 0.13 meV per atom in nine of ten, but about one magnetic run in fifty ended in another state."}, "notes": ["r²SCAN puts the magnetic metals Cr, Fe and Co too low in energy beside many of their compounds, so one that has been made can seem unstable, most of all where that element is among its competing phases."], "caution": "Some of these results are doubtful; see the notes after them.", "structure": {"cell": {"a": 6.106}, "sites": [["Sr", "4a", 0.1194, 0.1194, 0.1194], ["Co", "4a", 0.8457, 0.8457, 0.8457], ["P", "4a", 0.4053, 0.4053, 0.4053]], "relaxed_in": "r²SCAN", "starting_structure": "a calculated one from the Alexandria database"}, "values": {"magnetic_order": "none", "kind_of_order_is_decided_in_this_method": true, "net_moment_μB_per_formula_unit": 0.0}, "ground_state": {"method": "r²SCAN", "program": "dft", "energy_above_hull_meV_per_atom": 135}, "notes_on_the_results": {"notes": ["Another structure of this formula, one from Alexandria in space group P4/nmm, lies 63 meV per atom below the crystal.", "No lower state came from starting with parallel spins."]}}